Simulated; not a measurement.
{"formula": "MgCd4Se5", "space_group": "R3m", "property": "surface energy and band edges", "of": {"face": "(1 1 -2 0)", "termination": "MgCd4Se5, with MgCd4Se5 at 2.15 Å beneath it as cut"}, "method": {"name": "r²SCAN+rVV10 on a slab, with HSE06 for the band edges that are marked so", "program": "dft", "known_error": "In our tests on ten faces, ionisation energies were on average 0.4 eV off in HSE06 and 0.8 in r²SCAN, and up to 1.1 and 1.7 too low (MgO), and seven faces' affinities 0.3 and 0.4 eV off on average, and up to 0.9 and 1.2; the surface energy is untested."}, "notes": ["The cut breaks 6.1 Cd–Se (2.64 Å) and 1.5 Mg–Se (2.59 Å) bonds per nm², for the two new faces together.", "The slab is bare and stoichiometric. A learned potential (PET-OMat) chose its cut and starting positions, from which r²SCAN+rVV10 relaxed it, with its middle held. A reconstruction may have been missed.", "The remaining notes are on the crystal's structure and ground state.", "The gap in r²SCAN+rVV10 is typically 20 to 30% too narrow, by our tests."], "values": {"surface_energy_J_per_m2": 0.5, "ionisation_energy_eV": 6.02, "electron_affinity_eV": 4.74, "ionisation_energy_hse06_eV": 6.3, "electron_affinity_hse06_eV": 4.54, "gap_at_face_eV": 1.28, "tensile_surface_stress_averaged_over_directions_N_per_m": 0.3, "outer_atoms_move_out_from_slab_middle_A": {"Mg": -0.54, "Cd": -0.49, "Se": {"least": 0.01, "greatest": 0.25}}}, "structure": {"cell": {"a": 4.292, "c": 52.504}, "sites": [["Mg", "3a", 0, 0, 0], ["Cd", "3a", 0, 0, 0.1998], ["Cd", "3a", 0, 0, 0.3982], ["Cd", "3a", 0, 0, 0.6005], ["Cd", "3a", 0, 0, 0.7991], ["Se", "3a", 0, 0, 0.1495], ["Se", "3a", 0, 0, 0.3478], ["Se", "3a", 0, 0, 0.5503], ["Se", "3a", 0, 0, 0.7488], ["Se", "3a", 0, 0, 0.9512]], "relaxed_in": "r²SCAN+rVV10", "starting_structure": "a calculated one from the Alexandria database", "slab": {"atoms": 80, "thickness_A": 17.2, "surface_cell": {"a": 7.43, "b": 17.68, "gamma": 81.9}}}, "ground_state": {"method": "r²SCAN+rVV10", "program": "dft", "energy_above_hull_meV_per_atom": 7, "magnetic_order": "none"}, "run_times": {"this_property": ["The learned potential PET-OMat, first guess at the structure, which DFT may not use (10 atoms): 8 s on 4 vCPUs (AMD EPYC).", "The learned potential PET-OMat, screening and relaxations of candidate slabs, 4 runs (at most 128 atoms): from 62 s (1 face) to 5.9 min (14 faces) on 16 vCPUs (AMD EPYC), summing to 11 min.", "r²SCAN+rVV10 relaxation in a fixed cell, 4 runs (cell with vacuum): from 43 s (50 atoms, 3 k-points, 5 steps) to 2.2 min (80 atoms, 4 k-points, 4 steps) on 16 vCPUs (AMD EPYC), summing to 5.8 min.", "r²SCAN+rVV10 single point, 19 runs: from 20 s (50 atoms, 2 k-points, cell with vacuum) to 11 min (100 atoms, 28 k-points, cell with vacuum) on 16 vCPUs (AMD EPYC), summing to 46 min.", "r²SCAN+rVV10 single point, 4 runs (10 atoms): from 26 s (72 k-points) to 42 s (70 k-points) on 4 vCPUs (AMD EPYC), summing to 2.1 min.", "r²SCAN+rVV10 single point with band energies, 2 runs (80 atoms, cell with vacuum): 4.9 min (5 k-points, bands at 15 k-points) and 5.5 min (6 k-points, bands at 17 k-points) on 16 vCPUs (AMD EPYC).", "r²SCAN+rVV10 single point with band energies, 2 runs (10 atoms, bands at 1 k-point): 12 s (25 k-points) and 15 s (64 k-points) on 4 vCPUs (AMD EPYC).", "HSE06 single point (10 atoms, 64 k-points): 36 s on 16 vCPUs (AMD EPYC).", "HSE06 single point, 2 runs (50 atoms, cell with vacuum): 40 min (2 k-points) and 71 min (3 k-points) on 16 vCPUs (AMD EPYC).", "Together these used 49 vCPU-hours.", "These runs were for 6 cuts of its faces together."]}}